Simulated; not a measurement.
{"formula": "AgScZrSe4", "space_group": "Imma", "property": "refractive index and optical absorption", "method": {"name": "r²SCAN+rVV10 by independent particles, moved to HSE06's gap, without excitons, local fields, phonons or spin–orbit coupling", "program": "dft", "known_error": "In our tests on 54 crystals with direct gaps over 1.2 eV, it missed the refractive index measured below the gap by 3% on average, while Abbe numbers were about a quarter too high, and absorption near the edge was often only half the measured."}, "notes": ["The onsets share the error of HSE06's gap. In our tests on nine compounds of Cu with an early transition metal, HSE06 was usually too wide, by 0.3 eV on average, and in two such oxides of Ag it was within 0.25.", "The remaining notes are on the crystal's structure and ground state.", "r²SCAN+rVV10 puts Cu's and Ag's filled d levels too high, so such a compound's gap is typically 0.6 to 1.1 eV too narrow, and can close."], "caution": "Some of these results are doubtful; see the notes after them.", "structure": {"cell": {"a": 7.889, "b": 7.914, "c": 11.181}, "sites": [["Ag", "4e", 0, 0.25, 0.6204], ["Sc", "4a", 0, 0, 0], ["Zr", "4c", 0.25, 0.25, 0.25], ["Se", "8h", 0, 0.0162, 0.2434], ["Se", "8i", 0.2318, 0.25, 0.0106]], "relaxed_in": "r²SCAN+rVV10", "starting_structure": "a calculated one from the Alexandria database"}, "values": {"refractive_index_at_long_wavelengths": 3.06, "electronic_permittivity": 9.34, "refractive_index_at_589_nm": 3.65, "refractive_index_at_589_nm_by_polarisation": {"along a": 3.67, "along b": 3.47, "along c": 3.8}, "birefringence_at_long_wavelengths": 0.052, "birefringence_at_589_nm": 0.327, "abbe_number": null, "onset_of_direct_absorption_at_1_per_μm_eV": 1.04, "onset_above_band_gap_eV": 0.13, "onset_of_direct_absorption_at_10_per_μm_eV": 2.23, "direct_absorption_at_589_nm_per_μm": 7.0, "efficiency_of_an_ideal_solar_cell_0.5_μm_thick_by_direct_absorption_percent": 26.2}, "ground_state": {"method": "r²SCAN+rVV10", "program": "dft", "energy_above_hull_meV_per_atom": 6, "magnetic_order": "none"}, "notes_on_the_results": {"notes": ["Every transition is moved up by 0.44 eV, which makes the least direct gap 0.91 eV, as in HSE06. That is also its band gap.", "The transition across r²SCAN+rVV10's least direct gap, at Γ, is forbidden or nearly so: its Kane energy 2|p|²/m is under 0.01 eV. The first transition at that point whose mean Kane energy is 1 eV or more lies 1.15 eV higher.", "Some polarisation reaches 1 per μm at 0.99 eV, and at 1.12 eV all of them do, a spread of 0.13 eV. By axis, it is first reached at 1.12 eV along a, 1.03 eV along b and 0.99 eV along c.", "Up to 8 eV, the mean ε₂, smoothed by 0.1 eV, has peaks of 14 at 2.9 eV and 8.8 at 5.9 eV.", "Light of 589 nm lies above the direct gap, so the index there is the real part of a complex one, which we haven't tested and which can change fast with the wavelength. The mean index rises by 0.5676 from 656 to 486 nm, for an Abbe number of 4.7, which doesn't count, since the crystal absorbs at or near those wavelengths.", "Sunlight (AM1.5G) offers 52.1 mA/cm² above the band gap of 0.91 eV, of which a film 500 nm thick on a mirror, with no reflection at its front, absorbs 45.9. With only the radiative loss of a perfect absorber with that gap, a film's efficiency would be 26.2%.", "Spin–orbit coupling, which is left out, narrows the band gap by 0.09 eV, and may move the onsets by as much."]}, "run_times": {"this_property": ["HSE06 single point with band energies (14 atoms, 48 k-points, bands at 1 k-point): 43 s on 16 vCPUs (AMD EPYC).", "HSE06 single point (14 atoms, 48 k-points): 21 s on 16 vCPUs (AMD EPYC).", "r²SCAN+rVV10 single point with independent-particle optics (14 atoms, 5×5×5 k-mesh, 190 bands, k·p interpolation between the k-points): 85 s on 4 vCPUs (AMD EPYC).", "r²SCAN+rVV10 single point with independent-particle optics (14 atoms, 5×5×5 k-mesh, 1 k-point for the optics, 38 empty bands): 21 s on 16 vCPUs (AMD EPYC).", "Together these used 28 vCPU-minutes."]}}